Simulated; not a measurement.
{"formula": "Y5Co2Sb", "space_group": "Fmmm", "property": "Mössbauer parameters", "of": {"nucleus": "121Sb"}, "method": {"name": "r²SCAN", "program": "dft", "known_error": "In our tests its isomer shifts missed 16 measured ones by 0.5 mm/s on average, and its quadrupole couplings missed 83 measured ones of various elements, three of them Sb's, by 10% in the median."}, "notes": ["The parameters are for atoms at rest. Velocities are for the γ ray of 37.13 keV. The coupling is eQVzz, for the ground level's tabulated quadrupole moment Q of −543 mb (Stone, IAEA, INDC(NDS)-0833, 2021).", "The hyperfine field rests on the calculated magnetic order, leaves out its orbital and dipolar parts, and isn't given as a value. At Sb in Pd₂MnSb it was 15% too large (Phys. Rev. C 13, OSTI 7362589).", "The isomer shift is against InSb, from the density at the nucleus by a straight line that is fitted to the measured shifts of 16 sites. In our tests that line put InSb itself at +0.47 mm/s, and not at zero. How well it ranks similar crystals hasn't been tested.", "Spin–orbit coupling is left out, which can move the gradients at and beside Sb. In our tests it moved some heavy elements' by next to nothing, and Bi's in Bi₂Se₃ by over half.", "The gradients are those of the magnetic state, whose order, uneven filling of the orbitals or slight distortion can give a site a gradient or an asymmetry that the structure's symmetry forbids.", "The remaining notes are on the crystal's structure and ground state.", "r²SCAN puts the magnetic metals Cr, Fe and Co too low in energy beside many of their compounds, so one that has been made can seem unstable, most of all where that element is among its competing phases.", "r²SCAN can give a metal moments that are too large, or that the real one lacks, and can choose the wrong order."], "caution": "The crystal's structure or ground state is in some doubt; see the notes after the results.", "values": {"sites": {"Sb": {"isomer_shift_mm_per_s": 1.7, "quadrupole_coupling_mm_per_s": 1.61, "Vzz_1e21_V_per_m2": -3.67, "asymmetry": 0.27, "Vzz_axis": "along a", "contact_hyperfine_field_T": null}}}, "structure": {"cell": {"a": 10.81, "b": 10.89, "c": 13.487}, "sites": [["Y", "8e", 0.25, 0.25, 0], ["Y", "16m", 0, 0.16, 0.142], ["Y", "16n", 0.1567, 0, 0.3679], ["Co", "8g", 0.106, 0, 0], ["Co", "8h", 0, 0.3623, 0], ["Sb", "8f", 0.25, 0.25, 0.25]], "relaxed_in": "r²SCAN", "starting_structure": "a calculated one, made by putting other elements into a structure from the Materials Project or the Crystallography Open Database and relaxing it with the learned potential PET-OMat"}, "ground_state": {"method": "r²SCAN", "program": "dft", "energy_above_hull_meV_per_atom": 39, "magnetic_order": "antiferromagnetic"}, "notes_on_the_results": {"notes": ["At Sb the calculation gives a contact hyperfine field of zero.", "By Löwdin's projections, Sb's valence shell holds 1.51 s and 3.97 p electrons, of which the p orbital along the axis of Vzz holds 1.33 electrons, and the two across it 1.32 each on average. These counts move charge from anions to cations, so they compare only between sites with like neighbours, and to about 0.03 electron. In our tests an imbalance of under 0.2 electron followed the gradient poorly. In a few test crystals an s electron was worth about −19 mm/s of shift, and a p electron +1.", "The remaining notes are on the crystal's structure and ground state.", "The crystal's relaxation began in space group I4/mcm with 16 atoms in the primitive cell, and didn't keep that symmetry.", "Against the structure on which the magnetic orders were first compared, the lowest one's relaxation strains the crystal by up to 1.2% and shifts atoms by up to 0.28 Å."]}, "run_times": {"this_property": ["r²SCAN single point with electric field gradients, 2 runs (32 atoms, spin-polarised): 2.9 min (60 k-points) and 7.7 min (128 k-points) on 16 vCPUs.", "r²SCAN single point (32 atoms, 128 k-points, spin-polarised): 6.6 min on 16 vCPUs (Intel Xeon).", "Together these used 4.6 vCPU-hours."]}}